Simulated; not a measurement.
{"formula": "Y3Pd2Ag", "space_group": "Cmmm", "property": "Bader charges", "method": {"name": "r²SCAN, with Bader's analysis of the density", "program": "our DFT code", "known_error": "In our tests on over 100 crystals, our DFT code's and VASP's mean charges of an element differed by 0.01 e in the median, and by about 0.3 e at most, in perchlorates, where our DFT code's match a calculation with all the electrons."}, "notes": ["A Bader charge is not an oxidation state: in a salt it's usually smaller, and in an alloy it also counts how the atoms share the space.", "Our own script averages the atoms' charges, and gives any maximum of the density on a bond between two like atoms of a non-metal or metalloid to those atoms.", "Electrons between the atoms, as in an electride, count as an atom's unless the density has a maximum there."], "structure": {"cell": {"a": 5.034, "b": 14.976, "c": 3.531}, "sites": [["Y", "2a", 0, 0, 0], ["Y", "4i", 0, 0.3283, 0], ["Pd", "4j", 0, 0.1642, 0.5], ["Ag", "2c", 0.5, 0, 0.5]], "relaxed_in": "r²SCAN", "starting_structure": "a calculated one from the Alexandria database"}, "values": {"mean_charges_e": {"Y": 1.63, "Pd": -1.75, "Ag": -1.41}, "mean_basin_volumes_Å3": {"Y": 16.0, "Pd": 28.6, "Ag": 27.9}}, "ground_state": {"method": "r²SCAN", "program": "our DFT code", "energy_above_hull_meV_per_atom": 30, "magnetic_order": "none"}, "run_times": {"this_property": ["Our DFT code, r²SCAN single point with Bader charges (6 atoms, 640 k-points): 17 s on 4 vCPUs (AMD EPYC)."]}}